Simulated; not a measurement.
{"material": "amorphous Al₃O₃N", "defect": "interstitial Cl", "method": "These results are calculated by density functional theory, in the hybrid HSE06 unless a key names another functional. The film is modelled by 6 periodic cells, with no surface, which were chosen from 12 for a low energy and a wide gap. First the learned potential PET-MAD-S 1.6 quenched them from the melt at about 60 K/ps, with springs to keep hot anions from pairing. r²SCAN then aged each by keeping whichever of over 100 local disturbances lowered it, and r²SCAN+rVV10 relaxed it to zero stress. Plain r²SCAN then relaxed its atoms once more. Each site is a random hollow of a cell. The film only relaxes about the defect, and isn't melted or annealed with it, so an impurity that was there during growth may be bonded otherwise. The search can move the defect by a bond or more, and to another place at each charge. Our plane-wave PAW DFT code relaxed each charge at fixed volume and spin, first in r²SCAN (500 eV) from distorted starts and from the neighbouring charges' structures, and then in HSE06 (450 eV) from the best of those, at the k-point (¼, ¼, ¼), with Γ too for the band edges. Spin–orbit coupling and zero-point motion are left out. Charged cells have Kumagai and Oba's correction, and vertical levels that of Gake et al., both in our own code, with the film's dielectric constants from perturbation theory in r²SCAN, at Γ in one to three of its cells.", "known_error": "In our tests, mostly on vacancies, H and main-group guests in oxides and nitrides, a site's thermodynamic level in HSE06 moved by 0.05 eV in VASP at the same structures (root mean square), by 0.2 in a cell four times as large, and by 0.2 with 60% more starts, which moved a mean of six sites by 0.1. Most hardly moved, and a few by 1 eV or more. Those starts moved HSE06's vertical levels by 0.4 eV, and formation energies in both HSE06 and r²SCAN by 0.2, apart from two sites in Si₃N₄. Where we compared them, HSE06's gaps of such cells lay from about 1.5 eV under measured ones (SiO₂ and AlN) to about 1 over (Nb₂O₅), so whether a level near an edge is in a real film's gap isn't settled.", "check_against_measurements": "We found no measured level of an identified defect in an amorphous nitride. In HSE06, eleven vertical levels in amorphous oxides were 0.9 eV from measured absorption, photoemission and detrapping energies (root mean square), which misses our bar of 0.6, though an absorption also has the attraction that these leave out. The error in a change was 1.2 eV, against 2.1 for predicting none. HSE06's thermodynamic levels in two silicate glasses failed against redox potentials in melts: under 80% of pairs were in order, and changes were worse than predicting none. A melt compensates each charge and these cells don't, and the errors follow the defect's charge, by about 1 eV for each unit.", "definitions": "A level is the Fermi level at which two relaxed charges are equal in energy, whatever barrier lies between them. A vertical level keeps the atoms of its first charge, and has no attraction between electron and hole. Each method's edges are its own highest filled and lowest empty levels of the same cell with nothing added. They can be tail states, and they and the film's own traps can lie on the miscoordinated atoms that a fast quench leaves. U is the level at which a charge gains an electron less that at which it loses one. It is given only at sites where every carrier is on or beside the defect, so its mean needn't be the difference of the mean levels. A carrier counts as spread if under about half of it lies in a sphere of 15 atoms' volume. So small a cell can't hold a shallow, hydrogen-like state. A state with no unpaired electron is spin-restricted. Each method has its own state of each charge, which is the lowest that it found, except that one with a spread carrier has to be 0.7 eV lower to count, and one with a carrier trapped elsewhere 0.5 eV. Charges that weren't tried can be lower, as the film itself can trap further carriers. A bond is any contact within 0.45 Å of the covalent radii's sum that no third atom bridges at over 80°. Formation energies have the Fermi level at the method's own valence edge, and exchange atoms with Cl₂ molecules. They leave out what the glass itself gained, where undoing the defect shows a gain. An atom's spin or share is that in its Voronoi cell.", "charges_tried": ["+1", "0", "−1"], "site": "6 of 6", "place_angstrom": [9.29, 4.46, 2.14], "the_host_cells_atoms_by_number_of_bonds_in_r2scan": {"Al": {"4": 30, "5": 16, "6": 2}, "N": {"3": 3, "4": 13}, "O": {"3": 41, "4": 7}}, "structure_before_relaxing_made_from_the_r2scan_host": {"lattice_angstrom": [[10.571, -0.073, -0.04], [-0.075, 10.86, 0.079], [-0.041, 0.079, 10.579]], "positions_angstrom": {"Al1": [8.94, 5.71, 9.36], "Al2": [2.01, 1.91, 4.9], "Al3": [0.2, 10.23, 4.51], "Al4": [6.07, 4.54, 8.64], "Al5": [5.34, 1.67, 9.8], "Al6": [-0.13, 4.74, 6.77], "Al7": [8.74, 5.24, 4.25], "Al8": [7.99, 3.13, 10.71], "Al9": [10.03, 6.71, 1.65], "Al10": [9.63, 2.26, 4.95], "Al11": [1.57, 8.31, 3.0], "Al12": [0.08, 1.65, 10.36], "Al13": [0.91, 4.6, 4.06], "Al14": [5.03, 9.9, 1.09], "Al15": [8.02, 10.0, 6.24], "Al16": [2.28, 0.01, 1.42], "Al17": [7.71, 8.81, 0.85], "Al18": [6.19, 1.69, 6.81], "Al19": [2.73, 2.69, -0.15], "Al20": [0.58, 1.85, 7.75], "Al21": [6.01, 4.5, 5.49], "Al22": [3.66, 4.23, 3.68], "Al23": [4.29, 7.11, 2.81], "Al24": [0.39, 4.37, 10.06], "Al25": [3.97, 7.96, 8.19], "Al26": [6.89, 2.9, 3.47], "Al27": [0.96, 7.15, 8.51], "Al28": [0.68, 9.63, 7.32], "Al29": [5.46, 6.88, 0.22], "Al30": [6.91, 6.31, 2.73], "Al31": [8.07, 0.53, 8.9], "Al32": [3.58, 2.64, 7.57], "Al33": [5.37, 4.1, 1.15], "Al34": [3.34, 5.34, 9.46], "Al35": [7.77, 6.62, 6.83], "Al36": [6.03, 8.68, 5.1], "Al37": [4.52, 1.37, 3.05], "Al38": [3.59, 10.78, 6.03], "Al39": [0.26, 7.02, 5.55], "Al40": [7.05, 8.45, 8.53], "Al41": [7.52, 11.0, 3.33], "Al42": [3.05, -0.09, 9.0], "Al43": [10.13, 9.89, 1.95], "Al44": [3.09, 5.43, 6.42], "Al45": [9.74, 9.33, 10.04], "Al46": [2.92, 8.38, 5.62], "Al47": [2.58, 8.2, 10.83], "Al48": [1.9, 5.64, 1.59], "N49": [0.14, 8.69, 8.81], "N50": [0.01, 5.43, 8.49], "N51": [9.47, 8.42, 1.13], "N52": [4.31, 8.11, 1.16], "N53": [7.45, 0.49, 7.2], "N54": [2.71, 7.12, 9.28], "N55": [7.9, 9.62, 9.66], "N56": [7.01, 4.77, 4.01], "N57": [1.32, 5.42, 5.65], "N58": [7.09, 8.33, 6.63], "N59": [5.13, 5.26, 10.09], "N60": [9.25, 6.0, 5.9], "N61": [1.43, 7.4, 1.42], "N62": [3.48, 4.44, 7.88], "N63": [2.2, 4.49, 0.18], "N64": [1.21, 10.09, 2.79], "O65": [1.08, 2.79, 9.23], "O66": [9.74, 1.16, 8.77], "O67": [9.87, 5.59, 0.27], "O68": [1.92, 9.99, 5.71], "O69": [6.73, 9.95, 1.81], "O70": [4.72, 3.17, 2.85], "O71": [8.3, 1.82, 3.95], "O72": [3.13, 5.62, 2.83], "O73": [9.85, 9.91, 6.1], "O74": [6.52, 5.28, 7.01], "O75": [3.47, 1.07, 4.45], "O76": [7.2, 1.65, 10.07], "O77": [4.47, 1.2, 6.82], "O78": [6.24, 2.77, 5.45], "O79": [7.74, 4.36, 9.42], "O80": [10.08, 2.88, 6.63], "O81": [7.02, 7.21, 0.99], "O82": [1.45, 0.26, 8.03], "O83": [3.75, 7.12, 6.61], "O84": [4.87, 10.8, 10.08], "O85": [4.46, 9.4, 5.41], "O86": [5.84, 7.48, 3.78], "O87": [4.27, 4.78, 5.21], "O88": [4.53, 2.68, 0.38], "O89": [7.04, 3.47, 1.54], "O90": [7.08, 10.03, 4.72], "O91": [3.51, 9.62, 7.82], "O92": [3.01, 7.87, 3.92], "O93": [5.48, 7.89, 9.13], "O94": [0.49, 5.39, 2.6], "O95": [2.13, 3.34, 3.87], "O96": [10.22, -0.06, 0.38], "O97": [9.8, 2.95, 0.26], "O98": [0.29, 8.17, 4.24], "O99": [2.08, 2.31, 6.61], "O100": [2.36, 9.97, 10.57], "O101": [8.01, 6.91, 8.58], "O102": [8.71, 6.39, 2.9], "O103": [9.22, 10.39, 3.33], "O104": [3.4, 1.7, 9.1], "O105": [0.41, 1.23, 4.7], "O106": [5.68, 2.77, 8.27], "O107": [5.38, 5.71, 2.01], "O108": [9.87, 3.87, 4.27], "O109": [1.27, 7.86, 6.74], "O110": [6.21, 1.24, 3.05], "O111": [3.98, 0.13, 1.93], "O112": [1.74, 1.57, 0.8], "Cl113": [9.29, 4.46, 2.14]}}, "gap_in_hse06_ev": 3.96, "gap_in_r2scan_ev": 3.12, "levels": [{"charges": "+1/0", "above_valence_edge_in_hse06_ev": 0.26, "below_conduction_edge_in_hse06_ev": 3.7, "above_valence_edge_in_r2scan_ev": -0.35, "notes_on_hse06": ["Here a carrier lies mainly on the film's atoms beyond the defect's first neighbours at charge +1 and 0, in a trap that the film has anyway or that the defect made."]}, {"charges": "0/−1", "above_valence_edge_in_hse06_ev": 0.76, "below_conduction_edge_in_hse06_ev": 3.21, "above_valence_edge_in_r2scan_ev": 0.15, "notes_on_hse06": ["Here a carrier lies mainly on the film's atoms beyond the defect's first neighbours at charge 0, in a trap that the film has anyway or that the defect made."]}], "states_in_hse06": [{"charge": "+1", "unpaired_electrons": 2, "carriers": "some trapped elsewhere in the film", "lowest_of_the_charges_tried_at_fermi_levels": "below 0.26 eV", "formation_energy_in_hse06_ev": 0.55, "formation_energy_in_r2scan_ev": 0.88, "correction_included_in_hse06_ev": 0.57, "bonds_of_the_added_Cl": "Al at 2.41, Al at 2.55, Al at 2.58 Å", "atoms_with_most_spin": [{"atom": "N49", "spin": 0.86, "from_the_added_atom_angstrom": 6.2, "bonds": "Al at 1.80, Al at 1.88, Al at 1.96 Å"}, {"atom": "N53", "spin": 0.84, "from_the_added_atom_angstrom": 5.4, "bonds": "Al at 1.86, Al at 1.89, Al at 1.92 Å"}], "unpaired_electrons_tried_in_either_method": [0, 2], "starts": {"HSE06": 3, "r²SCAN": 15}, "largest_force_ev_per_angstrom": 0.027, "relaxed_positions_of_atoms_that_moved_over_0.15_angstrom": {"Al10": [9.75, 2.24, 5.17], "Al17": [7.67, 8.68, 0.9], "Al21": [5.95, 4.67, 5.4], "Al26": [7.04, 2.62, 4.12], "Al30": [7.12, 5.58, 2.23], "Al31": [8.1, 0.53, 9.05], "Al33": [5.25, 4.14, 1.06], "Al41": [7.47, 10.82, 3.23], "Al46": [3.03, 8.41, 5.48], "N56": [7.08, 4.51, 3.96], "O70": [4.62, 3.12, 2.74], "O71": [8.17, 1.64, 5.11], "O78": [5.99, 2.91, 5.6], "O79": [7.75, 4.37, 9.22], "O80": [10.24, 2.91, 6.75], "O81": [7.08, 7.04, 0.79], "O86": [5.69, 7.34, 4.05], "O89": [7.04, 4.07, 1.18], "O97": [9.81, 3.05, 0.04], "O102": [8.71, 6.17, 2.78], "O109": [1.04, 7.84, 6.85], "O110": [6.23, 1.19, 3.39], "Cl113": [8.63, 1.91, 2.25]}}, {"charge": "0", "unpaired_electrons": 1, "carriers": "some trapped elsewhere in the film", "lowest_of_the_charges_tried_at_fermi_levels": "above 0.26 eV and below 0.76 eV", "formation_energy_in_hse06_ev": 0.81, "formation_energy_in_r2scan_ev": 0.53, "bonds_of_the_added_Cl": "Al at 2.38, Al at 2.46 Å", "atoms_with_most_spin": [{"atom": "N49", "spin": 0.86, "from_the_added_atom_angstrom": 6.0, "bonds": "Al at 1.80, Al at 1.88, Al at 1.96 Å"}], "other_minima": [{"uncorrected_energy_over_this_in_hse06_ev": 0.11, "unpaired_electrons": 1}], "unpaired_electrons_tried_in_either_method": [1], "starts": {"HSE06": 4, "r²SCAN": 16}, "largest_force_ev_per_angstrom": 0.034, "relaxed_positions_of_atoms_that_moved_over_0.15_angstrom": {"Al10": [9.74, 2.21, 5.13], "Al26": [7.01, 2.61, 4.11], "Al30": [7.11, 5.59, 2.23], "Al33": [5.25, 4.15, 1.05], "Al45": [9.69, 9.38, 10.17], "Al46": [3.05, 8.42, 5.45], "N53": [7.34, 0.4, 7.32], "N56": [7.06, 4.5, 3.96], "O70": [4.59, 3.12, 2.74], "O71": [8.23, 1.55, 4.8], "O78": [6.11, 2.87, 5.66], "O79": [7.75, 4.38, 9.23], "O81": [7.07, 7.05, 0.82], "O83": [3.61, 7.16, 6.59], "O86": [5.69, 7.36, 4.02], "O89": [7.04, 4.07, 1.18], "O97": [9.81, 3.09, 0.01], "O102": [8.71, 6.15, 2.78], "O109": [1.01, 7.83, 6.85], "O110": [6.22, 1.23, 3.32], "Cl113": [8.65, 1.83, 2.06]}}, {"charge": "−1", "unpaired_electrons": 0, "lowest_of_the_charges_tried_at_fermi_levels": "above 0.76 eV", "formation_energy_in_hse06_ev": 1.56, "formation_energy_in_r2scan_ev": 0.69, "correction_included_in_hse06_ev": -0.01, "bonds_of_the_added_Cl": "Al at 2.41, Al at 2.46 Å", "unpaired_electrons_tried_in_either_method": [0], "starts": {"HSE06": 1, "r²SCAN": 13}, "largest_force_ev_per_angstrom": 0.026, "relaxed_positions_of_atoms_that_moved_over_0.15_angstrom": {"Al10": [9.75, 2.23, 5.13], "Al26": [7.03, 2.61, 4.1], "Al30": [7.11, 5.62, 2.23], "Al33": [5.27, 4.15, 1.04], "N53": [7.34, 0.39, 7.33], "N56": [7.07, 4.5, 3.97], "O70": [4.61, 3.13, 2.73], "O71": [8.24, 1.56, 4.82], "O78": [6.1, 2.85, 5.64], "O79": [7.79, 4.37, 9.23], "O81": [7.06, 7.07, 0.85], "O86": [5.7, 7.36, 4.01], "O89": [7.06, 4.09, 1.18], "O97": [9.84, 3.08, 0.03], "O102": [8.72, 6.16, 2.78], "O110": [6.23, 1.23, 3.31], "Cl113": [8.66, 1.85, 2.08]}}]}